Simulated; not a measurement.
{"formula": "BaMg6In4", "space_group": "P-6m2", "property": "relaxed structure and formation energy", "method": {"name": "r²SCAN", "program": "dft", "known_error": "On alloys and other crystals with few anions or none in our tests, it missed measured formation enthalpies by 0.05 eV per atom and volumes by 1.5% on average. Its competing phases and elements may have used any of our builds. Put on one zero, their energies agreed within 0.13 meV per atom in nine of ten, but about one magnetic run in fifty ended in another state."}, "notes": ["A learned potential took the relaxation's first steps, and DFT finished it. No distortion of lower symmetry was looked for, except any that an order of spins or orbitals brings, so the crystal may be unstable against one.", "The hull is built from a list of measured and predicted phases of these elements, in the same method. Most of those were relaxed by a learned potential and then loosely by DFT, which in a few left the potential's cell as it was.", "The states at the Fermi level are averaged over about 0.1 eV.", "A label such as Mg1 counts that element's sites, in the structure's order.", "The formation energy is relative to bcc Ba, hcp Mg and tetragonal In.", "Our list of phases has no other structure of this formula, so none was compared."], "values": {"formation_energy_eV_per_atom": -0.273, "energy_above_hull_meV_per_atom": 9, "cohesive_energy_eV_per_atom": 2.26, "band_gap_eV": 0.0, "states_at_fermi_level_per_eV_per_atom": 0.29, "unenhanced_sommerfeld_coefficient_mJ_per_K2_per_mol_of_atoms": 0.68, "density_g_per_cm3": 4.34, "volume_Å3_per_atom": 25.82, "magnetic_order": "none", "dimensions_of_bonding": 3, "is_polar": false, "nearest_neighbours_Å": {"Mg–In": 2.9, "Ba–In": 3.76}, "neighbours": {"Ba": "6 In at 3.76 Å and 12 Mg (6 at 3.82 and 6 at 4.20 Å)", "Mg1": "5 In (1 at 2.90 and 4 at 3.03 Å), 6 Mg (2 at 3.33 and 4 at 3.46 Å) and 2 Ba at 4.20 Å", "Mg2": "4 In at 2.97 Å, 6 Mg (2 at 3.14 and 4 at 3.46 Å) and 2 Ba at 3.82 Å", "In1": "9 Mg (3 at 2.90 and 6 at 2.97 Å)", "In2": "6 Mg (2 at 2.97 and 4 at 3.03 Å), 2 In at 3.28 Å and 2 Ba at 3.76 Å"}, "lowest_mixture_of_other_formulas": [{"formula": "Ba3Mg20In14", "space_group": "Pm-3m", "share_of_atoms": 0.841, "formation_energy_eV_per_atom": -0.278, "structure_is_by_analogy": true}, {"formula": "BaMg2In2", "space_group": "I4/mmm", "share_of_atoms": 0.114, "formation_energy_eV_per_atom": -0.421, "structure_is_from": "the Materials Project"}, {"formula": "Mg", "share_of_atoms": 0.045}], "energy_above_that_mixture_meV_per_atom": 9}, "structure": {"cell": {"a": 8.349, "c": 4.705}, "sites": [["Ba", "1a", 0, 0, 0], ["Mg", "3j", 0.5338, 0.4662, 0], ["Mg", "3k", 0.2079, 0.7921, 0.5], ["In", "1c", "1/3", "2/3", 0], ["In", "3k", 0.7975, 0.2025, 0.5]], "relaxed_in": "r²SCAN", "before_relaxation": {"source": "a calculated one from the Alexandria database", "space_group": "P-6m2", "cell": {"a": 8.409, "c": 4.72}, "sites": [["Ba", "1a", 0, 0, 0], ["Mg", "3j", 0.5345, 0.4655, 0], ["Mg", "3k", 0.2071, 0.7929, 0.5], ["In", "1c", "1/3", "2/3", 0], ["In", "3k", 0.7982, 0.2018, 0.5]]}}, "notes_on_the_results": {"notes": ["The relaxed crystal is itself among the listed phases, one from Alexandria.", "No moments survive from a start with parallel spins."]}, "run_times": {"relaxation_and_ground_state": ["The learned potential PET-MAD, first guess at the structure, which DFT may not use (11 atoms): 9 s on 4 vCPUs (Intel Xeon).", "r²SCAN single point, 4 runs (11 atoms): from 10 s (200 k-points, light settings) to 25 s (200 k-points, spin-polarised, light settings) on 4 vCPUs (AMD EPYC), summing to 74 s.", "r²SCAN relaxation, 2 runs (11 atoms, 4 steps): 8 s (200 k-points) and 12 s (396 k-points) on 16 vCPUs (AMD EPYC).", "r²SCAN single point with band energies (11 atoms, 225 k-points, bands at 88 k-points): 9 s on 16 vCPUs (AMD EPYC).", "Together these used 13 vCPU-minutes."]}}